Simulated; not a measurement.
{"formula": "NiCoGeO4", "space_group": "Imma", "property": "orbital make-up of the electronic states", "method": {"name": "r²SCAN+U (U = 2.4 eV on Ni and 2.3 eV on Co), with Löwdin's projections of the states", "program": "our DFT code", "known_error": "In our tests on eleven compounds of Cr to Ni, VASP's U, which acts on other orbitals than our DFT code's, gave the d states 1 to 9 points more of the valence edge, in one made the lowest empty state another band's, and moved the d states' centre up by up to 0.4 eV and the anion's p down by up to 0.6 in the five where those were compared, while another choice of orbitals often changes a share by 10 to 60% of itself."}, "notes": ["Our DFT code projects the states on free atoms' orbitals, made orthogonal by Löwdin's method, and our own script averages over energy, so counts and shares are approximate.", "A shell's centre is the mean energy of the middle 80% of its filled states, over all its element's atoms, and its marks are the means around their 10% and 90% points. Its count includes its share of the bonds, so a formally empty shell has one too.", "What a shell has below the lowest energy that is counted, as in the 2s bands of N, O and F, is left out, so its count can be short.", "Energies are from the valence-band top, and states are counted down to −12 eV, or −17 for Ge 4s. A shell may have gaps between its marks, so its centre is a mean and needn't be a level. Weight in a distant band can pull a mark far out, and the centre too.", "The U lowers the filled states of the shell that it acts on and raises the empty ones, so these figures depend on its size.", "The shares of the highest filled and the lowest empty state are means over any states that are degenerate with them. Those within 0.3 eV can differ, since a flatter band nearby can outweigh that state.", "The remaining notes are on the crystal's structure and ground state.", "In our tests on oxides, the gap in r²SCAN with a U missed measured ones by 0.5 eV on average, and was about as often too wide as too narrow.", "r²SCAN+U can choose the wrong magnetic order, or give one to a crystal that really has none."], "caution": "Some of these results are doubtful; see the notes after them.", "structure": {"cell": {"a": 5.845, "b": 5.883, "c": 8.277}, "sites": [["Ni", "4a", 0, 0, 0], ["Co", "4c", 0.25, 0.25, 0.25], ["Ge", "4e", 0, 0.25, 0.6263], ["O", "8h", 0, 0.0034, 0.7503], ["O", "8i", 0.2505, 0.25, 0.9978]], "relaxed_in": "r²SCAN+U (U = 2.4 eV on Ni and 2.3 eV on Co)", "starting_structure": "a calculated one from the Alexandria database"}, "values": {"filled_shells": {"Ni 3d": {"electrons_per_atom": 8.2, "centre_eV": -3.08, "lower_mark_eV": -5.8, "upper_mark_eV": -1.4}, "Co 3d": {"electrons_per_atom": 7.2, "centre_eV": -2.58, "lower_mark_eV": -5.5, "upper_mark_eV": -0.4}, "Ge 4s": {"electrons_per_atom": 0.6, "centre_eV": -8.41, "lower_mark_eV": -9.0, "upper_mark_eV": -4.8}, "Ge 4p": {"electrons_per_atom": 1.0, "centre_eV": -5.35, "lower_mark_eV": -6.8, "upper_mark_eV": -2.2}, "O 2p": {"electrons_per_atom": 5.1, "centre_eV": -3.77, "lower_mark_eV": -6.9, "upper_mark_eV": -1.1}}, "shares_within_0.3_eV_of_the_valence_band_top_percent": {"Co 3d": 64, "O 2p": 33, "Ni 3d": 2, "the rest": 1}, "shares_within_0.3_eV_of_the_conduction_band_bottom_percent": {"Ge 4s": 22, "O 2p": 10, "Co 3d": 6, "Ni 3d": 1, "the rest": 60}, "shares_of_the_highest_filled_state_percent": {"Co 3d": 63, "O 2p": 33, "Ni 3d": 4, "the rest": 1}, "shares_of_the_lowest_empty_state_percent": {"Ge 4s": 23, "O 2p": 6, "Co 3d": 4, "Ni 3d": 1, "the rest": 66}}, "ground_state": {"method": "r²SCAN+U", "program": "our DFT code", "energy_above_hull_meV_per_atom": 19, "magnetic_order": "antiferromagnetic"}, "notes_on_the_results": {"notes": ["The rest of the states lies in shells that aren't named, such as most elements' outer s, or in no orbital, as between the atoms. At the conduction-band bottom it is so large that the named shells are a poor description. Most metals' empty p shells aren't projected on, so their neighbours' counts and shares take in part of that weight.", "The remaining notes are on the crystal's structure and ground state.", "The crystal lies 19 meV per atom above another structure of this formula, one built by analogy with a form of ZnNiGeO₄, in space group P4_122.", "The electrons with a U may settle in several states, and this is the lowest that a search found in this cell."]}, "run_times": {"this_property": ["Our DFT code, r²SCAN+U single point with density of states (28 atoms, 75 k-points, 700-point k-mesh for the density of states, spin-polarised): 6.3 min on 16 vCPUs (AMD EPYC)."]}}